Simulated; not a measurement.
{"formula": "Ca2ScCrO6", "space_group": "P2_1/c", "property": "refractive index and optical absorption", "method": {"name": "r²SCAN+U by independent particles, moved to HSE06's gap, without excitons, local fields, phonons or spin–orbit coupling", "program": "dft", "known_error": "We have no test on magnets, and in our tests on 54 other crystals with direct gaps over 1.2 eV, it missed the refractive index measured below the gap by 3% on average."}, "notes": ["HSE06 can hold up moments and open a false gap in a compound that is really a metal, as many with one d electron or a mixed valence are.", "The onsets share the error of HSE06's gap. In our tests on 44 magnetic insulators of 3d metals, HSE06 missed the measured gap, mostly an edge of absorption, by 0.7 eV on average, and was usually too wide.", "Coordinates of k are in the reciprocal axes of the conventional cell.", "The remaining notes are on the crystal's structure and ground state.", "r²SCAN+U can choose the wrong magnetic order, or give one to a crystal that really has none."], "caution": "Some of these results are doubtful; see the notes after them.", "structure": {"cell": {"a": 5.346, "b": 5.494, "c": 9.327, "beta": 124.47}, "sites": [["Ca", "4e", 0.2599, 0.0494, 0.7512], ["Sc", "2a", 0, 0, 0], ["Cr", "2d", 0.5, 0, 0.5], ["O", "4e", 0.1816, 0.0241, 0.262], ["O", "4e", 0.2647, 0.6885, 0.0395], ["O", "4e", 0.3526, 0.216, 0.0448]], "relaxed_in": "r²SCAN+U (U = 1 eV on Cr)", "starting_structure": "a calculated one from the Alexandria database"}, "values": {"refractive_index_at_long_wavelengths": 2.52, "electronic_permittivity": 6.34, "refractive_index_at_589_nm": 3.29, "refractive_index_at_589_nm_by_polarisation": {"nearly perpendicular to the ab plane": 3.14, "along b": 3.19, "at 8° from a": 3.53}, "birefringence_at_long_wavelengths": 0.111, "birefringence_at_589_nm": 0.387, "abbe_number": null, "onset_of_direct_absorption_at_1_per_μm_eV": 1.8, "onset_above_band_gap_eV": 0.13, "onset_of_direct_absorption_at_10_per_μm_eV": 2.04, "direct_absorption_at_589_nm_per_μm": 13, "efficiency_of_an_ideal_solar_cell_0.5_μm_thick_by_direct_absorption_percent": 24.6}, "ground_state": {"method": "r²SCAN+U", "program": "dft", "energy_above_hull_meV_per_atom": 84, "magnetic_order": "ferromagnetic"}, "notes_on_the_results": {"notes": ["Every transition is moved up by 1.28 eV, which makes the least direct gap 1.79 eV, as in HSE06. The band gap in HSE06 is 1.67 eV, and without phonons nothing is absorbed between the two.", "The transition across r²SCAN+U's least direct gap, at a point near k = (0.25, 0, −0.69), is weak: its Kane energy 2|p|²/m is 0.05 eV, as a mean over polarisations. No transition at that point up to 3.0 eV higher has a mean Kane energy of 1 eV.", "The polarisations' onsets lie close together: their spread, from where one reaches 1 per μm to where all do, is 0.05 eV.", "Up to 9 eV, the mean ε₂, smoothed by 0.1 eV, has 5 peaks, of which the lowest in energy and the most prominent are 5.5 at 2.2 eV, 5.7 at 3.1 eV, 4.0 at 6.2 eV and 5.2 at 7.9 eV.", "Light of 589 nm lies above the direct gap, so the index there is the real part of a complex one, which we haven't tested and which can change fast with the wavelength. The mean index doesn't rise from 656 nm to 486, where it is 3.18 and 2.63, so it has no Abbe number.", "Sunlight (AM1.5G) offers 23.4 mA/cm² above the band gap of 1.67 eV, of which a film 500 nm thick on a mirror, with no reflection at its front, absorbs 19.6 by direct transitions. With only the radiative loss of a perfect absorber with that gap, a film's efficiency would be 24.6%. That is as uncertain as the absorption near the edge.", "The shift exceeds the gap that it corrects, so the strength of the absorption near the edge is uncertain. Where that absorption is strong, the index is uncertain too, even at long wavelengths. In a magnet one shift for all transitions is crude, and those within an ion's own shell, which colour many such crystals, are missing.", "The remaining notes are on the crystal's structure and ground state.", "The gap depends on the magnetic order: on the k-points of the final runs in r²SCAN+U, an order with opposed spins at +8.7 meV per Cr has a gap about 0.4 eV wider than the given order's.", "In our tests on oxides of tetravalent or pentavalent Cr, so narrow a gap in r²SCAN with a U was typically a quarter of HSE06's. So it may be several times too narrow, though the only one that we could set against measurement was too wide."]}, "run_times": {"this_property": ["HSE06 single point with band energies (20 atoms, 36 k-points, bands at 7 k-points, spin-polarised): 61 s on 16 vCPUs (AMD EPYC).", "r²SCAN+U single point with independent-particle optics (20 atoms, 192 k-points, 175 bands, k·p interpolation between the k-points, spin-polarised): 92 s on 16 vCPUs (AMD EPYC).", "r²SCAN+U single point with independent-particle optics (20 atoms, 192 k-points, 1 k-point for the optics, 65 empty bands, spin-polarised): 64 s on 16 vCPUs (AMD EPYC).", "Together these used 58 vCPU-minutes."]}}